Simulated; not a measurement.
{"formula": "V2W2Cr", "space_group": "C2/m", "property": "Bader charges", "method": {"name": "r²SCAN, with Bader's analysis of the density", "program": "our DFT code", "known_error": "In our tests on over 100 crystals, our DFT code's and VASP's mean charges of an element differed by 0.01 e in the median, and by about 0.3 e at most, in perchlorates, where our DFT code's match a calculation with all the electrons."}, "notes": ["Sites are numbered by element in the order of the structure's list, and are given only where an element's atoms differ by 0.05 e or more.", "A Bader charge is not an oxidation state: in a salt it's usually smaller, and in an alloy it also counts how the atoms share the space.", "Our own script averages the atoms' charges, and gives any maximum of the density on a bond between two like atoms of a non-metal or metalloid to those atoms.", "Electrons between the atoms, as in an electride, count as an atom's unless the density has a maximum there.", "The values leave out spin–orbit coupling.", "The remaining notes are on the crystal's structure and ground state.", "r²SCAN puts the magnetic metals Cr, Fe and Co too low in energy beside many of their compounds, so one that has been made can seem unstable, most of all where that element is among its competing phases."], "values": {"mean_charges_e": {"V": 0.67, "W": -0.69, "Cr": 0.05}, "charges_of_unlike_sites_e": {"W1": -0.56, "W2": -0.83}, "mean_basin_volumes_Å3": {"V": 10.6, "W": 18.1, "Cr": 12.1}}, "structure": {"cell": {"a": 9.12, "b": 4.254, "c": 7.479, "beta": 106.48}, "sites": [["V", "4i", 0.0451, 0, 0.3469], ["V", "4i", 0.1527, 0, 0.0495], ["W", "4i", 0.3455, 0, 0.4475], ["W", "4i", 0.452, 0, 0.1496], ["Cr", "4i", 0.2502, 0, 0.7504]], "relaxed_in": "r²SCAN", "starting_structure": "a calculated one from the Alexandria database"}, "ground_state": {"method": "r²SCAN", "program": "our DFT code", "energy_above_hull_meV_per_atom": 63, "magnetic_order": "none"}, "run_times": {"this_property": ["Our DFT code, r²SCAN single point with Bader charges (10 atoms, 675 k-points): 20 s on 16 vCPUs (AMD EPYC)."]}}